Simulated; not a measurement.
{"material": "amorphous SiO₂/largely crystalline HfO₂ with an oxide layer of Dy, at 3.6×10¹⁴ cations/cm²", "family": "thinner and thicker dipole layers between amorphous silica and largely crystalline hafnia", "design": {"dopant": "Dy", "codopant": null, "share": 50, "cations": 4}, "added_cations_1e14_per_cm2": {"Dy": 3.63}, "method": "Learned potentials made this structure. NEP89 quenched the two films, and PET-MAD relaxed them, and then, with every mass set to 25 u, melted the middle of the stack at 5000 K, held it at 3200 K for 4.5 ps, cooled it to 1400 K in 9 ps and then to 100 K, and relaxed it. r²SCAN in our DFT code at 500 eV (PAW, Γ point, dipole correction) then relaxed it for up to 12 steps, towards 0.12 eV/Å. Atoms tagged 0 stayed where the potentials put them, and those tagged 2 moved as one body. The undoped stacks' and crystalline oxides' values were calculated beforehand in our DFT code, with the same PAW files. A threshold shift is the vacuum step of a blank, which is the same stack with a layer of HfO₂, less this stack's. The learned potential is poor for open 4f shells, so it melted Y in place of Dy, and only the DFT relaxation tells the two apart. There Dy is trivalent, with its 4f electrons held in the core, so their levels are left out of the gap. The blank's layer has as many cations as this one. What HSE06 adds to the blank is taken from a blank with eight. No cell was tested for whether bonds still join the silica to the hafnia.", "check_against_measurements": "At this dose the method failed its check. With La, Al and Y, mean shifts from the blank were 0.165 V off, where predicting no shift gives 0.166, though the three came out in the measured order. From the stack with no layer, which wasn't the check's zero, they were 0.05 V off. The measured values were interpolated or scaled from other doses, and the other elements and quantities are unchecked at this one. Measured with Dy alone, in other stacks: about −0.25 V from a 1 nm cap, of which an unknown share reached the interface (Van Elshocht et al., Journal of Vacuum Science and Technology B 27, 209, 2009).", "limits": "There is no silicon channel, gate metal or fixed charge, and the layer was put at the interface by hand. The potentials have no explicit long-range electrostatics. PET-MAD's energies favour large dipoles more than r²SCAN's do, so it probably exaggerates differences between layers. The slab's free faces can set its gap. The melt's height is fixed by an assumed volume for each oxide, which the added thickness mostly repeats.", "note": "This is one small glass. Its step scatters from glass to glass by 0.6 to 1.2 V, depending on the layer, so only the mean of many is a prediction. A state's shares are as our DFT code divides it among the atoms, and another division would give other shares.", "caution": "Some of these results are doubtful; see the notes after them.", "zero_of_the_shifts": "The blank only adds HfO₂ to HfO₂, which should shift nothing, yet its vacuum step lies 0.21 ± 0.05 V from that of the stack with no layer, for an unknown cause. So the zero of these shifts is unsure by about that much, and those from the blank were mostly more negative than the measured ones. This layer's mean shift is negative from the blank and positive from the stack with no layer, so the calculation doesn't show which way it moves a threshold.", "threshold_shift_of_all_cells_V": {"mean": -0.096, "standard_error": 0.072, "cells": 127, "mean_from_the_stack_with_no_layer": 0.116}, "r2SCAN": {"vacuum_step_hafnia_less_silica_eV": -1.509, "slab_gap_eV": 3.94, "highest_filled_state_shares": {"O": 0.95, "Si": 0.01, "Hf": 0.02, "Dy": 0.02}, "lowest_empty_state_shares": {"O": 0.4, "Si": 0.0, "Hf": 0.6, "Dy": 0.0}, "threshold_shift_V": 0.166, "largest_force_left_eV_per_angstrom": 0.08, "dopants": {"Dy": {"effective_coordination_number": 4.69, "oxygen_bond_angstrom": 2.258, "share_of_its_oxygens_on_Si": 0.53, "share_of_its_oxygens_on_Hf": 0.59}}, "Si_O_Si_bridges": 41, "oxygens_on_one_Si": 14, "O_O_bonds": 0}, "structure_from_the_learned_potentials": {"cell_angstrom": [10.5, 10.5, 28.0], "elements": "O O O O O Si Si O Si Si Si O Si Si O O O Si O Si Si O O Si Si Si O O O O O Si O O O O O O O O Si O O O Si O O O O O O O O Si O O O Si Si O Si Si Si O Si O Si O O O O O Hf O O O Hf O Hf O O O O O O O Hf O O O Hf Hf O O O O Hf O O O O O O Hf Hf O Hf O Hf O O Hf O O Hf Hf O O Hf O Hf O Hf O Hf O Hf O O Hf O Hf O O Hf O O O O O O O Hf Hf Dy O O Dy O O Dy O O Dy", "tags": "1010110000001111001011010011000100110011101000010101110010110100101101102112222212121122122122212121111111122221112221122112111222121212212112111111111111", "positions_angstrom": [[9.781, 7.891, 11.128], [6.463, 9.793, 5.344], [3.462, 7.05, 16.764], [7.145, 3.904, 5.724], [0.11, 1.456, 15.033], [9.435, 0.773, 9.133], [5.062, 9.721, 6.182], [4.737, 3.018, 6.268], [2.286, 0.317, 6.261], [1.471, 7.931, 7.53], [6.609, 5.971, 8.617], [3.157, 4.156, 7.998], [3.237, 4.37, 11.291], [7.482, 4.435, 10.84], [1.203, 8.106, 9.134], [3.193, 4.71, 12.817], [5.326, 6.929, 8.242], [5.747, 4.28, 6.459], [2.807, 5.562, 10.184], [3.699, 2.698, 7.457], [0.44, 8.746, 10.442], [1.534, 1.203, 11.982], [3.79, 0.089, 5.625], [7.709, 7.495, 15.343], [8.681, 3.822, 6.292], [6.807, 9.943, 8.611], [10.173, 10.112, 9.927], [1.905, 8.601, 15.043], [4.597, 8.189, 6.072], [6.177, 4.528, 8.01], [0.676, 4.201, 8.636], [5.386, 2.556, 10.003], [8.748, 3.639, 7.912], [8.982, 10.395, 5.404], [9.072, 4.524, 10.403], [6.826, 5.813, 10.201], [1.889, 9.407, 6.973], [8.011, 6.479, 7.896], [9.85, 2.172, 9.844], [7.797, 0.64, 9.13], [2.142, 4.376, 9.246], [4.516, 2.015, 8.676], [1.421, 6.015, 15.322], [9.978, 0.842, 7.621], [9.97, 1.032, 6.005], [5.452, 10.163, 7.721], [8.366, 7.775, 5.582], [0.526, 3.756, 13.787], [2.732, 6.909, 7.278], [3.917, 10.062, 11.498], [0.962, 0.732, 5.397], [8.531, 2.01, 13.384], [5.626, 1.342, 11.1], [5.529, 10.186, 11.308], [9.45, 2.54, 5.645], [2.49, 1.681, 7.135], [4.334, 9.388, 15.494], [7.912, 9.303, 5.923], [2.838, 9.93, 15.226], [6.145, 9.382, 9.994], [9.066, 6.73, 6.636], [1.918, 7.363, 16.043], [4.341, 6.862, 6.933], [4.889, 5.607, 6.028], [2.436, 10.369, 12.165], [9.337, 5.275, 5.954], [9.729, 3.663, 9.202], [1.558, 9.142, 11.571], [0.046, 7.358, 6.966], [2.219, 3.307, 10.503], [6.902, 3.148, 9.97], [7.828, 9.237, 7.556], [9.57, 9.235, 21.116], [8.661, 7.04, 16.596], [6.133, 7.177, 15.758], [0.183, 0.485, 20.837], [6.902, 7.484, 22.207], [5.75, 2.235, 22.646], [4.311, 2.233, 21.127], [2.942, 9.226, 22.589], [1.629, 1.974, 18.548], [0.498, 5.735, 22.652], [6.524, 9.852, 12.508], [5.751, 5.738, 22.646], [6.188, 7.243, 18.296], [4.906, 0.619, 17.296], [6.902, 3.985, 22.212], [2.941, 5.729, 22.6], [3.896, 9.15, 18.772], [0.184, 3.983, 20.84], [9.567, 2.235, 21.119], [2.475, 7.054, 18.695], [2.905, 0.483, 20.642], [5.431, 3.983, 20.831], [2.942, 2.225, 22.605], [7.099, 9.509, 17.736], [9.569, 5.735, 21.115], [4.121, 2.363, 18.963], [0.498, 2.232, 22.656], [4.066, 4.16, 16.838], [1.618, 3.503, 16.579], [6.663, 4.403, 17.167], [1.167, 7.81, 17.412], [5.276, 5.831, 17.187], [8.187, 7.604, 18.486], [8.41, 6.707, 14.096], [5.627, 2.424, 16.614], [5.432, 7.481, 20.821], [4.313, 5.731, 21.126], [2.908, 7.471, 20.641], [8.189, 2.238, 22.584], [3.177, 0.646, 18.409], [2.323, 0.326, 16.527], [9.631, 10.256, 13.292], [1.65, 7.48, 22.226], [1.649, 3.98, 22.232], [8.158, 3.985, 20.628], [9.428, 3.699, 16.724], [8.662, 0.484, 14.916], [8.158, 0.489, 20.627], [6.899, 0.485, 22.21], [8.938, 5.737, 18.96], [0.253, 2.101, 17.007], [8.189, 9.235, 22.577], [2.679, 3.839, 18.385], [9.493, 2.242, 18.932], [5.262, 9.016, 17.169], [2.906, 3.972, 20.648], [0.499, 9.232, 22.654], [4.315, 9.231, 21.118], [7.031, 2.134, 18.209], [1.651, 0.481, 22.228], [6.962, 1.58, 15.386], [0.186, 7.485, 20.832], [8.268, 3.87, 18.379], [5.751, 9.235, 22.64], [8.19, 5.739, 22.579], [7.845, 9.077, 14.96], [8.16, 7.483, 20.625], [9.294, 9.217, 19.055], [4.101, 5.697, 18.952], [5.429, 0.485, 20.825], [8.201, 0.495, 18.514], [0.03, 1.927, 13.099], [8.441, 8.613, 12.619], [7.178, 4.237, 12.384], [4.786, 2.861, 14.756], [9.918, 5.153, 15.05], [2.77, 0.087, 13.768], [1.503, 5.409, 18.751], [6.386, 2.43, 13.232], [4.681, 3.703, 10.916], [9.319, 0.547, 16.883], [2.775, 4.008, 14.775]]}, "structure_after_r2SCAN": {"cell_angstrom": [10.5, 10.5, 28.0], "elements": "O O O O O Si Si O Si Si Si O Si Si O O O Si O Si Si O O Si Si Si O O O O O Si O O O O O O O O Si O O O Si O O O O O O O O Si O O O Si Si O Si Si Si O Si O Si O O O O O Hf O O O Hf O Hf O O O O O O O Hf O O O Hf Hf O O O O Hf O O O O O O Hf Hf O Hf O Hf O O Hf O O Hf Hf O O Hf O Hf O Hf O Hf O Hf O O Hf O Hf O O Hf O O O O O O O Hf Hf Dy O O Dy O O Dy O O Dy", "tags": "1010110000001111001011010011000100110011101000010101110010110100101101102112222212121122122122212121111111122221112221122112111222121212212112111111111111", "positions_angstrom": [[9.641, 7.667, 10.78], [6.463, 9.793, 5.344], [3.368, 6.235, 16.225], [7.145, 3.904, 5.724], [0.114, 0.816, 14.576], [9.435, 0.732, 9.124], [5.062, 9.721, 6.182], [4.737, 3.018, 6.268], [2.286, 0.317, 6.261], [1.471, 7.931, 7.53], [6.609, 5.971, 8.617], [3.157, 4.156, 7.998], [3.255, 4.392, 11.279], [7.465, 4.329, 10.849], [1.233, 8.07, 9.102], [3.221, 4.666, 12.817], [5.326, 6.929, 8.242], [5.747, 4.28, 6.459], [2.806, 5.572, 10.172], [3.699, 2.698, 7.457], [0.346, 8.602, 10.348], [1.69, 0.89, 11.668], [3.79, 0.089, 5.625], [7.677, 6.932, 14.864], [8.681, 3.822, 6.292], [6.807, 9.943, 8.611], [10.162, 10.049, 9.903], [1.826, 7.892, 14.564], [4.597, 8.189, 6.072], [6.177, 4.528, 8.01], [0.676, 4.201, 8.636], [5.348, 2.54, 9.981], [8.748, 3.639, 7.912], [8.982, 10.395, 5.404], [9.054, 4.461, 10.413], [6.834, 5.75, 10.214], [1.889, 9.407, 6.973], [8.011, 6.479, 7.896], [9.865, 2.127, 9.856], [7.792, 0.634, 9.138], [2.143, 4.371, 9.251], [4.516, 2.015, 8.676], [1.172, 5.319, 14.928], [9.978, 0.842, 7.621], [9.97, 1.032, 6.005], [5.452, 10.163, 7.721], [8.366, 7.775, 5.582], [0.561, 3.17, 13.351], [2.732, 6.909, 7.278], [3.92, 9.696, 11.29], [0.962, 0.732, 5.397], [8.556, 1.69, 13.153], [5.451, 1.224, 10.968], [5.478, 10.08, 11.215], [9.45, 2.54, 5.645], [2.49, 1.681, 7.135], [4.229, 8.643, 15.064], [7.912, 9.303, 5.923], [2.74, 9.212, 14.864], [6.256, 9.266, 9.988], [9.066, 6.73, 6.636], [1.809, 6.638, 15.563], [4.341, 6.862, 6.933], [4.889, 5.607, 6.028], [2.449, 10.006, 11.954], [9.337, 5.275, 5.954], [9.736, 3.638, 9.202], [1.46, 8.816, 11.511], [0.046, 7.358, 6.966], [2.23, 3.313, 10.51], [6.886, 3.055, 9.955], [7.828, 9.237, 7.556], [9.56, 8.463, 20.632], [8.622, 6.351, 16.072], [6.109, 6.58, 15.295], [0.173, -0.287, 20.353], [6.892, 6.713, 21.723], [5.74, 1.463, 22.162], [4.301, 1.461, 20.643], [2.932, 8.454, 22.105], [1.623, 1.247, 18.142], [0.488, 4.963, 22.168], [6.464, 9.936, 12.457], [5.741, 4.966, 22.162], [6.179, 6.479, 17.814], [4.861, -0.142, 16.843], [6.893, 3.214, 21.728], [2.931, 4.958, 22.116], [3.875, 8.369, 18.3], [0.174, 3.211, 20.356], [9.558, 1.463, 20.635], [2.47, 6.331, 18.202], [2.895, -0.289, 20.157], [5.421, 3.211, 20.346], [2.932, 1.454, 22.121], [7.076, 8.77, 17.287], [9.559, 4.963, 20.631], [4.132, 1.62, 18.462], [0.489, 1.46, 22.172], [4.036, 3.429, 16.423], [1.59, 2.798, 16.191], [6.617, 3.688, 16.711], [1.162, 7.144, 16.969], [5.226, 5.123, 16.685], [8.173, 6.842, 17.997], [8.348, 6.26, 13.545], [5.519, 1.74, 16.281], [5.422, 6.709, 20.337], [4.304, 4.959, 20.642], [2.898, 6.699, 20.157], [8.18, 1.467, 22.1], [3.144, -0.114, 17.972], [2.199, -0.454, 16.184], [9.431, 9.825, 12.762], [1.641, 6.708, 21.742], [1.639, 3.208, 21.748], [8.148, 3.213, 20.143], [9.391, 2.972, 16.228], [8.596, -0.025, 14.481], [8.148, -0.283, 20.143], [6.889, -0.286, 21.726], [8.921, 4.98, 18.466], [0.251, 1.379, 16.574], [8.18, 8.464, 22.093], [2.649, 3.112, 17.957], [9.483, 1.499, 18.451], [5.249, 8.286, 16.687], [2.896, 3.201, 20.164], [0.49, 8.461, 22.169], [4.305, 8.459, 20.634], [6.996, 1.394, 17.798], [1.641, -0.291, 21.744], [6.926, 1.025, 15.05], [0.176, 6.714, 20.348], [8.244, 3.121, 17.874], [5.741, 8.463, 22.156], [8.18, 4.967, 22.095], [7.784, 8.535, 14.544], [8.151, 6.711, 20.141], [9.273, 8.46, 18.574], [4.101, 4.969, 18.47], [5.419, -0.287, 20.341], [8.182, -0.254, 18.035], [0.002, 1.402, 12.671], [8.177, 8.206, 12.194], [7.198, 3.991, 12.375], [4.686, 2.166, 14.377], [9.724, 4.48, 14.482], [2.696, -0.375, 13.557], [1.494, 4.695, 18.328], [6.41, 1.995, 13.015], [4.691, 3.716, 10.87], [9.293, -0.153, 16.408], [2.696, 3.301, 14.378]]}, "notes_on_the_results": {"known_limit": "Where our DFT code holds a lanthanide's 4f shell in the core, it uses pslibrary's PAW files with an added f projector. That projector was set by agreement with VASP, so a repeat in VASP isn't wholly independent. "}, "run_times": ["melt and quench of 2 cells with the learned potential PET-MAD, 64 runs (154 atoms): 2,453 to 8,651 s each on 4 vCPUs (AMD EPYC, Intel Xeon).", "r²SCAN relaxation in our DFT code, 128 runs (154 atoms): 119 to 1,497 s each on 16 vCPUs (AMD EPYC, Intel Xeon).", "HSE06 single point in our DFT code, 4 runs (154 atoms): 420 to 805 s each on 16 vCPUs (AMD EPYC, Intel Xeon)."]}